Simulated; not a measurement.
{"formula": "WC", "space_group": "P-6m2", "property": "dilute substitutional solute", "of": {"solute": "Zr", "on_the_site_of": "W"}, "method": {"name": "r²SCAN supercell, relaxed in a fixed cell and corrected for its strain", "program": "dft", "known_error": "In pure non-magnetic metals, plain r²SCAN missed 22 measured heats of solution by 0.13 eV on average and up to 0.5, 32 changes of volume by 0.6 Å³ and up to 3.8, with transition metals' the worst, and 18 bindings with a vacancy by 0.07 eV and up to 0.2, and all three heats at saturation were 0.3 to 0.7 eV too high; no compound was checked."}, "notes": ["One atom of Zr took the place of one of W in a supercell of 64 atoms that repeats every 9.6 Å, and the atoms were relaxed in the fixed cell.", "No site between the atoms was calculated. Each relaxation kept its starting symmetry, so a lower form with less would have been missed. Zero-point motion and the entropy of vibrations are left out.", "The values leave out spin–orbit coupling."], "structure": {"cell": {"a": 2.912, "c": 2.836}, "sites": [["W", "1a", 0, 0, 0], ["C", "1d", "1/3", "2/3", 0.5]], "relaxed_in": "r²SCAN", "starting_structure": "a measured one from the Crystallography Open Database"}, "values": {"replaces": "W", "heat_of_solution_from_its_element_eV": 0.72, "chemical_potential_of_the_replaced_atom_for_that_heat_from_its_element_eV": -0.35, "heat_of_solution_at_saturation_eV": 2.72, "change_of_volume_Å3_per_solute_atom": 4.9}, "ground_state": {"method": "r²SCAN", "program": "dft", "energy_above_hull_meV_per_atom": 0, "magnetic_order": "none"}, "notes_on_the_results": {"notes": ["Its heat of solution on W is 0.72 eV, counted from ω-Zr (space group P6/mmm, lower in r²SCAN than its usual form). That is for the growth of the host that favours the solute most, with a chemical potential, counted from the element at 0 K, of −0.35 eV for W, in equilibrium with elemental C. At saturation the heat on W is 2.72 eV, with chemical potentials, counted from the elements at 0 K, of −1.65 eV for Zr and 0.00 eV for W, in equilibrium with solid ZrC from the Materials Project. The higher that is, the less dissolves there. The other elements' sites weren't calculated, and may be cheaper.", "Relaxing moves the nearest atoms: 6 C by 0.08 Å outwards on average. By the cell's stress and the host's bulk modulus, each atom of Zr would swell the crystal by 4.9 Å³, or 47% of a mean atom's volume. For the fixed cell's strain, 0.03 eV has been taken off its energy there. The Zr has next to no moment."]}, "run_times": {"this_property": ["Choice of a supercell: 3 s on 16 vCPUs (AMD EPYC).", "r²SCAN single point, 3 runs (2 atoms, 6,912 k-points): 9 to 16 s each on 4 vCPUs (Intel Xeon), summing to 40 s.", "r²SCAN single point, 2 runs (64 atoms): 53 s (3×3×3 k-mesh, spin-polarised) and 1.9 min (6×6×6 k-mesh) on 16 vCPUs (AMD EPYC).", "r²SCAN relaxation in a fixed cell, 2 runs (64 atoms, 3×3×3 k-mesh): 35 s (4 steps) and 39 s (5 steps) on 16 vCPUs (AMD EPYC).", "Together these used 68 vCPU-minutes.", "Its runs, timed or not, include those on the perfect crystal, but not any shared ones behind its elements' energies and its competing phases."]}}